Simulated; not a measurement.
{"fragment": "CH2OH", "formula": "CH3O", "covered_by": "acac*, 3 in the cell, or 1.7 a nm²", "abbreviations": {"acac": "acetylacetonate, C5H7O2"}, "face": "Rh(211)", "about": "Part of a network of reactions for the thermal atomic layer deposition of Rh on itself. The slab was cut from the crystal at rev-vdW-DF2's lattice (a = 3.811 Å), and is 8.4 Å thick, with its lowest 50% of atoms held. It has (111) terraces three atoms wide, between (100) steps. In rev-vdW-DF2's tests of this slab with Cl, CO and an adatom, a finer k-mesh than the energies' moved an energy of adsorption by up to 0.02 eV (1.3%), a wider cell (where the site was the same) by 0.006 eV (0.4%), and more held layers by 0.03 eV (1.7%), where the percentages are of those energies' mean size. The clean slab has no moment in rev-vdW-DF2, but r²SCAN+rVV10 has a magnetic state that is 2 meV an atom lower, which isn't used.", "method": "Plane-wave PAW DFT in our DFT code. rev-vdW-DF2 made the structures and vibrations, from starts that learned potentials proposed, and r²SCAN+rVV10, optB88-vdW and RPBE are single points on those structures. optB88-vdW is close kin to rev-vdW-DF2, so their agreement shows little. RPBE has no dispersion, so it binds large fragments too weakly, to the slab and to each other. A star marks what is adsorbed. Energies are electronic, with no zero-point energy unless they say so. PET-MAD ran with D3 dispersion. The slab is Rh120, with its lowest 60 atoms held, in a cell of 1.78 nm² by 25 Å, with a dipole correction. Its k-mesh is 2×2 shifted for structures and 2×2 shifted for energies, which are extrapolated from a Gaussian smearing of 0.2 eV. Each energy had a search for lower electronic states. rev-vdW-DF2's also tested for a magnet, and the other methods have spin only where it found one. In a bond or a structure the slab's atoms are marked (s) and the layer's (l), and z is from the slab's highest atom under the layer alone. Atoms count as bonded within 1.22 times the sum of their covalent radii plus 0.1 Å, and hollows of different stacking aren't told apart. Wavenumbers are with the slab held still, so by the reduced mass the stretch of a bond to one of its atoms is too low, by up to about half where that atom is much the lighter. The layer is held still too, so the stretch of a heavy atom's bond to one of its light atoms can be several times too low. The layer's copies are spectators, and whatever the equation names is added to them. Every structure has that same count, which stay whole on the slab but are arranged anew, and its energy is taken against the layer alone, as its own search arranged it, which needn't be the lowest way. What is added can squeeze the spectators into the rest of a small cell, which can cost more than on a wide face at this coverage. Only a metal atom that is added, bare or in a complex, may bond to spectators, and not if one of its ligands is their like. Any other bond to one counts as another species, and so as another step. Whether such a layer would form, or last at a process's temperature, isn't tested here.", "the_layer_alone_in_rev-vdW-DF2": {"copies_by_their_bonds": {"C to 1 Rh (×2); O to 1 Rh (×2)": 2, "C to 1 Rh (×3); O to 1 Rh (×2)": 1}}, "known_errors": ["Against 9 binding energies of H, O and small molecules on Ru, Rh and Ir, derived from measurements, the mean absolute error was 0.33 eV (29% of the mean size) in rev-vdW-DF2, 0.49 (43%) in r²SCAN+rVV10, 0.33 (29%) in optB88-vdW and 0.29 (25%) in RPBE. In rev-vdW-DF2, all of them were too strong. RPBE's error is mostly that of NH₃ and two alkanes, which it binds too weakly or not at all. In rev-vdW-DF2, 7 differences between them of over 0.2 eV (0.61 on average) were 25% off, and 100% had the right sign. So rev-vdW-DF2 missed our pass mark (0.2 eV and 25%, with differences under 50% off and 85% right in sign). Trends between faces are barely tested. No measured case had a halogen, a precursor or a large ligand, or was on Mo or a compound.", "That check is of clean faces. Among spectators only two values were checked, water's binding among O on Ru and CO's barrier to burning among O on Rh (with 0.44 of a layer, against the measured 0.5), and the mean absolute error was 0.18 eV (20% of the mean size) in rev-vdW-DF2, 0.33 (37%) in r²SCAN+rVV10, 0.18 (21%) in optB88-vdW and 0.27 (30%) in RPBE. These are too few for a pass.", "A lower arrangement may exist. A fragment that is no step's reactant has seldom had such a start.", "Of 161 random states and tops on covered faces, a search twice as long from another seed found one lower by over 0.1 eV for 29 (18%), by 1.12 eV at most, and only a higher one for 25. It found one for 1 of the 2 that had none.", "In 14 random cases with no spin in the narrower cells, VASP's r²SCAN+rVV10 gave the saddles' heights over their two ends within 0.008 eV of this program's on average (1.0% of their mean size), and 0.04 eV at worst."], "search": "The learned potential PET-MAD relaxed 66 starts, and then 32 changes to the lowest. Some were set aside, as it bonded to a spectator (12 starts); a spectator broke up (2 starts). Another learned potential relaxed the lowest again. DFT relaxed 4 of the proposed structures.", "reaction": "CH4(g) + H2O(g) → CH2OH* + 1.5 H2(g)", "its_energy_eV": {"covered": {"rev-vdW-DF2": 0.59, "r²SCAN+rVV10": 0.55, "optB88-vdW": 0.54, "RPBE": 1.5, "range": "0.96 eV, 121% of their mean size (0.05 eV without RPBE)", "signs": "agree"}, "clean": {"rev-vdW-DF2": 0.56, "r²SCAN+rVV10": 0.53, "optB88-vdW": 0.54, "RPBE": 1.35}}, "rise_from_the_clean_face_eV": {"rev-vdW-DF2": 0.03, "r²SCAN+rVV10": 0.02, "optB88-vdW": 0.0, "RPBE": 0.15, "range": "0.15 eV, of values near zero (0.03 eV without RPBE)", "signs": "too near zero to tell"}, "in_rev-vdW-DF2": {"bonded": "C to 1 Rh; O to 1 Rh", "bonded_on_the_clean_face": "C to 1 Rh; O to 1 Rh", "bonds_to_the_slab_Å": {"C1–Rh(s)": [2.04], "O4–Rh(s)": [2.26]}, "own_bonds_Å": {"C1–H2": 1.1, "C1–H3": 1.1, "C1–O4": 1.44, "O4–H5": 0.99}, "bader_charge_e": -0.07, "bader_charges_e": {"C1": 0.3, "H2": 0.06, "H3": 0.04, "O4": -1.02, "H5": 0.55}, "work_function_eV": {"the_layer_alone": 4.52, "with_it": 4.45}, "wavenumbers_cm-1": "79 136 154 273 489 579 660 865 1057 1105 1295 1373 2944 3028 3311", "to_the_nearest_spectators_Å": ["H3–H(l) 2.40", "H3–H(l) 2.41", "H5–H(l) 2.99"], "structure_Å": "C1 0.00 0.00 1.67; H2 -0.69 -0.30 2.47; H3 1.00 -0.43 1.79; O4 0.07 1.44 1.67; H5 0.89 1.70 1.18; Rh(s) -0.84 -0.68 -0.07; Rh(s) -1.31 1.94 -0.06; H(l) 3.38 -0.57 2.11; H(l) 2.23 -2.50 1.79; H(l) 2.28 3.77 2.82"}, "notes": ["Some of the clean face's values are from a cell of another width."], "run_times": ["a search for a fragment's layers with the learned potential PET-MAD (260 atoms): 11,988 s on 16 vCPUs (AMD EPYC).", "anneals by molecular dynamics, and relaxations with a learned potential, and not DFT (162 atoms): 139 s on one shared H100.", "relaxations with a learned potential, and not DFT, 2 runs (162 to 167 atoms): 3 s each on one shared H100.", "rev-vdW-DF2 relaxation of a slab in our DFT code, 8 runs (162 to 167 atoms): 449 to 1,946 s each on 16 vCPUs (AMD EPYC, Intel Xeon).", "rev-vdW-DF2 single point on a slab in our DFT code, with a search for lower electronic states, 4 runs (162 to 167 atoms): 250 to 531 s each on 16 vCPUs (AMD EPYC, Intel Xeon).", "a search for a fragment's poses with the learned potential PET-MAD (125 atoms): 189 s on 16 vCPUs (AMD EPYC).", "a search for a fragment's poses among spectators with the learned potential PET-MAD (167 atoms): 1,063 s on 16 vCPUs (Intel Xeon).", "r²SCAN+rVV10 single point on a slab in our DFT code, with a search for lower electronic states, 2 runs (162 to 167 atoms): 286 to 348 s each on 16 vCPUs (AMD EPYC).", "optB88-vdW single point on a slab in our DFT code, with a search for lower electronic states, 2 runs (162 to 167 atoms): 106 to 108 s each on 16 vCPUs (AMD EPYC).", "RPBE single point on a slab in our DFT code, with a search for lower electronic states, 2 runs (162 to 167 atoms): 118 to 128 s each on 16 vCPUs (Intel Xeon).", "rev-vdW-DF2 force constants of an adsorbate by finite differences in our DFT code (167 atoms): 1,672 s on 16 vCPUs (AMD EPYC)."]}